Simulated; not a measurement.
{"formula": "(C6H18N2)Cl2", "space_group": "P-1", "property": "spin–orbit splittings at the band edges", "method": {"name": "r²SCAN with spin–orbit coupling", "program": "dft", "known_error": "In our tests on 11 semiconductors with no atom heavier than tellurium, r²SCAN's split-off energies were typically 5% under the measured ones (in Carrier and Wei, arXiv:cond-mat/0403409), while its gaps are usually too narrow, and its spin splittings have had only one test against measurement (Sakano et al., arXiv:1205.3005)."}, "notes": ["The bands, and so the gap, were made self-consistent with spin–orbit coupling, with no atom moved.", "The crystal has an inversion, which with time reversal keeps every level twofold, so no band's spins are split.", "Coordinates of k are in the reciprocal axes of the conventional cell.", "The remaining notes are on the crystal's structure and ground state.", "In a crystal of molecules, the gap in r²SCAN+rVV10 was typically 35 to 45% narrower than by G₀W₀ in our tests."], "caution": "The crystal's structure or ground state is in some doubt; see the notes after the results.", "values": {"r²SCAN_gap_without_the_coupling_eV": 6.02, "r²SCAN_gap_with_the_coupling_eV": 6.02, "valence_top_at": "near k = (−0.15, 0.15, 0.02)", "conduction_bottom_at": "zone-boundary point k = (0.5, 0.5, 0)", "valence_spin_splitting_meV": 0, "valence_spin_splitting_coefficient_α_eV_Å": 0, "conduction_spin_splitting_meV": 0, "conduction_spin_splitting_coefficient_α_eV_Å": 0}, "structure": {"cell": {"a": 5.372, "b": 6.463, "c": 7.212, "alpha": 80.19, "beta": 86.96, "gamma": 73.03}, "sites": [["C", "2i", -0.084, 0.2032, 0.1399], ["C", "2i", 0.02, 0.1134, 0.4811], ["C", "2i", 0.2306, 0.3483, 0.2665], ["H", "2i", 0.1689, 0.9324, 0.8453], ["H", "2i", 0.0103, 0.2215, 0.0033], ["H", "2i", 0.164, 0.1277, 0.5759], ["H", "2i", 0.0733, 0.495, 0.2832], ["H", "2i", 0.2324, 0.6451, 0.8427], ["H", "2i", 0.1619, 0.759, 0.5033], ["H", "2i", 0.2709, 0.021, 0.2612], ["H", "2i", 0.3759, 0.3157, 0.3755], ["H", "2i", 0.3167, 0.3658, 0.1268], ["N", "2i", 0.1185, 0.1604, 0.2859], ["Cl", "2i", 0.4528, 0.2498, 0.774]], "relaxed_in": "r²SCAN+rVV10", "starting_structure": "a measured one from the Crystallography Open Database"}, "ground_state": {"method": "r²SCAN+rVV10", "program": "dft", "energy_above_hull_meV_per_atom": 118, "magnetic_order": "none"}, "notes_on_the_results": {"notes": ["Without the coupling, neither edge is a threefold level that lies clear of the other bands, so no split-off energy is given.", "The remaining notes are on the crystal's structure and ground state.", "The crystal's relaxation moved far from the starting structure.", "Its volume ends 10% smaller and its cell's c ends 11% shorter than in the measured structure from which it began. The calculation leaves out thermal and zero-point expansion.", "Another structure of this formula, in space group P2_1/c, made of separate Cl and C₆H₁₈N₂ groups whose atoms are bonded differently, lies 58 meV per atom below the crystal."]}, "run_times": {"this_property": ["r²SCAN single point, 2 runs (28 atoms): 3 s (48 k-points) and 6 s (168 k-points) on 16 vCPUs (AMD EPYC).", "r²SCAN single point with band energies, 3 runs (28 atoms, 48 k-points): from 4 s (bands at 156 k-points) to 7 s (bands at 15 k-points) on 16 vCPUs, summing to 15 s.", "r²SCAN+SOC single point with band energies (28 atoms, 48 k-points, with a search for the band edges over many further k-points): 16 s on 16 vCPUs (Intel Xeon).", "Together these used 11 vCPU-minutes."]}}